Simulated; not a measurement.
{"formula": "CoRu5Ir6", "space_group": "Immm", "property": "Mössbauer parameters", "of": {"nucleus": "99Ru"}, "method": {"name": "r²SCAN", "program": "dft", "known_error": "In our tests its isomer shifts missed 11 measured ones by 0.06 mm/s on average, of a range of 1.9."}, "notes": ["The parameters are for atoms at rest. Velocities are for the γ ray of 89.4 keV. The coupling is eQVzz, for the excited level's tabulated quadrupole moment Q of +231 mb (Stone, IAEA, INDC(NDS)-0833, 2021). A site's number counts its element's sites in the structure's order.", "The hyperfine field rests on the calculated magnetic order, leaves out its orbital and dipolar parts, which can be as large, and isn't given as a value. In our tests on two oxides, with parallel spins, it was 0.9 and 2.9 times the measured one.", "The isomer shift is against Ru metal, from the density at the nucleus by a straight line that is fitted to the measured shifts of 11 sites. Four of those are complex ions, which we calculated in salts of our own choice. We haven't compared this nucleus's calculated couplings with measured ones.", "Spin–orbit coupling is left out, which can move the gradients at and beside Ir. In our tests it moved some heavy elements' by next to nothing, and Bi's in Bi₂Se₃ by over half.", "The gradients are those of the magnetic state, whose order, uneven filling of the orbitals or slight distortion can give a site a gradient or an asymmetry that the structure's symmetry forbids.", "The remaining notes are on the crystal's structure and ground state.", "r²SCAN puts the magnetic metals Cr, Fe and Co too low in energy beside many of their compounds, so one that has been made can seem unstable, most of all where that element is among its competing phases.", "r²SCAN can give a metal moments that are too large, or that the real one lacks, and can choose the wrong order."], "structure": {"cell": {"a": 3.793, "b": 7.605, "c": 11.389}, "sites": [["Co", "2a", 0, 0, 0], ["Ru", "2d", 0.5, 0, 0.5], ["Ru", "4i", 0, 0, 0.3305], ["Ru", "4j", 0.5, 0, 0.1669], ["Ir", "4h", 0, 0.2501, 0.5], ["Ir", "8l", 0, 0.2498, 0.1663]], "relaxed_in": "r²SCAN", "starting_structure": "a calculated one from the Alexandria database"}, "values": {"sites": {"Ru1": {"isomer_shift_mm_per_s": -0.11, "quadrupole_coupling_mm_per_s": -0.11, "Vzz_1e21_V_per_m2": -1.42, "asymmetry": 0.36, "Vzz_axis": "along b", "contact_hyperfine_field_T": null}, "Ru2": {"isomer_shift_mm_per_s": -0.1, "quadrupole_coupling_mm_per_s": 0.04, "Vzz_1e21_V_per_m2": 0.51, "asymmetry": 0.12, "Vzz_axis": "along a", "contact_hyperfine_field_T": null}, "Ru3": {"isomer_shift_mm_per_s": -0.13, "quadrupole_coupling_mm_per_s": -0.11, "Vzz_1e21_V_per_m2": -1.41, "asymmetry": 0.13, "Vzz_axis": "along b", "contact_hyperfine_field_T": null}}, "mean_isomer_shift_mm_per_s": -0.11}, "ground_state": {"method": "r²SCAN", "program": "dft", "energy_above_hull_meV_per_atom": 40, "magnetic_order": "antiferromagnetic"}, "notes_on_the_results": {"notes": ["At Ru1, a coarser mesh of k-points changes the quadrupole coupling by 0.01 mm/s.", "At Ru1 the calculation gives a contact hyperfine field of size 0.8 T.", "At Ru2, a coarser mesh of k-points changes the quadrupole coupling by 0.01 mm/s.", "At Ru2 the calculation gives a contact hyperfine field of size 1.5 T.", "At Ru3, a coarser mesh of k-points changes the quadrupole coupling by 0.02 mm/s.", "At Ru3 the calculation gives a contact hyperfine field of size 4.0 T.", "By Löwdin's projections, Ru1's d orbitals hold 7.20 electrons, and dxy + dx²−y² − (dxz + dyz)/2 − dz² is +0.01, with z along the axis of Vzz; Ru2's d orbitals hold 7.20 electrons, and dxy + dx²−y² − (dxz + dyz)/2 − dz² is +0.01, with z along the axis of Vzz; Ru3's d orbitals hold 7.23 electrons, and dxy + dx²−y² − (dxz + dyz)/2 − dz² is +0.03, with z along the axis of Vzz. These counts move charge from anions to cations, so they compare only between sites with like neighbours, and to about 0.03 electron. A positive imbalance makes Vzz more positive, but uneven p orbitals, which aren't counted, often outweigh it."]}, "run_times": {"this_property": ["r²SCAN single point with electric field gradients, 2 runs (24 atoms, spin-polarised): 2.2 min (270 k-points) and 2.9 min (576 k-points) on 16 vCPUs (Intel Xeon).", "r²SCAN single point (24 atoms, 270 k-points, spin-polarised): 2.8 min on 16 vCPUs (Intel Xeon).", "Together these used 2.1 vCPU-hours."]}}